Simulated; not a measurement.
{"material": "CuAu(101) on ZnTiO₃(10−14) (ilmenite structure)", "family": "metal films on oxides and halides", "design": {"metal": "CuAu(101)", "substrate": "ZnTiO3(10-14)"}, "interface": "CuAu(101) on ZnTiO₃(10−14) (ilmenite structure)", "metal_structure": "L1₀", "model": "A clean film on a clean face, at 0 K. It is strained to a common cell with at least six of its atoms to a layer, and never to a smaller one or a multiple of that, even where the two lattices match, so it usually meets the face at many different sites. The work of adhesion is the work to part them, or twice the metal's surface energy if that is less. The contact angle follows from it by the Young–Dupré equation.", "method": "r²SCAN+rVV10 with PAW at 450 eV, in the DFT code. The learned potential PET-MAD searched for the face's reconstruction and the film's placing, and DFT relaxed the lowest that it found, with the ceramic's lower half held and the film's outer layers rigid. There is no dipole correction. Each material's crystal and surface energy, and an insulator's band edges, were calculated once beforehand, and aren't among this design's timed runs.", "check_against_measurements": {"summary": "The work of adhesion was compared with published wetting, mostly read at second hand (Harding 1970, Ogino 1973, Li 1992, Gladkikh 2015, and others). Nearly all is of liquid drops, whose works were divided by 0.78, the median ratio of the liquids' measured tensions to the calculated surface energies. On 46 pairs, changes were 0.73 J/m² off, against 0.84 for predicting none, but changes of substrate alone were no better than predicting none, and Fe, Co and Ni on silica came out about 1 J/m² too low. So the least change is supported only for a change of metal. A single contact angle, fitted to all pairs, does better, at 0.60. Pairs that reacted in the laboratory were left out, though some are allowed here, such as Ti on MgO. The angle was not scored, and the height and the barrier are unchecked. Three pairs that were found later, on Y₂O₃ and BaTiO₃, were missed by 0.4 to 0.6 J/m², and leave those figures nearly as they are. Only 16 of the listed crystals were compared, so the rest are unchecked, as are films of Sb, Bi and compounds.", "properties": {"work of adhesion": {"bar": "missed, with an error in a change of 0.73 J/m² where at most 0.45 was allowed, and 73% of signs right where 80% were needed", "least_change_taken_as_resolved": "0.8 J/m²"}}, "failed": {"a work of adhesion's change between two substrates": "an error in a change of 0.68 J/m², against a bar of 0.45 and 0.60 for predicting no change"}}, "warnings": ["There is no Hubbard U, and no spin unless the metal is a magnet, so electrons that pass to the oxide's cations are poorly described.", "The film is perfectly ordered, and none of its elements is let gather at a face. Its contact angle is only formal."], "work_of_adhesion_J_per_m2": 0.87, "work_to_part_J_per_m2": 0.87, "work_to_part_before_sides_relax_J_per_m2": 1.34, "work_to_part_by_PET_MAD_J_per_m2": 0.37, "given_back_as_sides_relax_J_per_m2": {"film": 0.13, "ceramic": 0.34}, "contact_angle_degrees": 112, "metal_surface_energy_J_per_m2": 1.41, "ceramic_surface_energy_mean_of_both_faces_J_per_m2": 1.14, "first_layer_above_highest_ceramic_atom_angstrom": 1.73, "first_layer_to_nearest_ceramic_atom": {"Au–O": {"least_angstrom": 2.19, "mean_angstrom": 2.81, "film_atoms": 9, "film_atoms_near_the_least": 1, "near_means_within_angstrom": 0.35}, "Au–Ti": {"least_angstrom": 2.97, "mean_angstrom": 3.66, "film_atoms": 9, "film_atoms_near_the_least": 2, "near_means_within_angstrom": 0.35}, "Au–Zn": {"least_angstrom": 2.69, "mean_angstrom": 3.46, "film_atoms": 9, "film_atoms_near_the_least": 4, "near_means_within_angstrom": 0.35}, "Cu–O": {"least_angstrom": 1.95, "mean_angstrom": 2.58, "film_atoms": 9, "film_atoms_near_the_least": 5, "near_means_within_angstrom": 0.35}, "Cu–Ti": {"least_angstrom": 3.1, "mean_angstrom": 3.56, "film_atoms": 9, "film_atoms_near_the_least": 6, "near_means_within_angstrom": 0.35}, "Cu–Zn": {"least_angstrom": 2.82, "mean_angstrom": 3.34, "film_atoms": 9, "film_atoms_near_the_least": 3, "near_means_within_angstrom": 0.35}}, "in_the_top_angstrom_of_a_cell_of_the_bare_face": "3 O and 1 Ti", "area_angstrom2": 112.9, "film_principal_strains": [0.0309, -0.0569], "angle_as_laid_between_film_shortest_in_plane_bond_and_face_shortest_repeat_degrees": 40.0, "k_mesh": [3, 2, 1], "electron_barrier_with_HSE06_edges_eV": 1.51, "ceramic_HSE06_gap_on_its_mesh_eV": 4.86, "barrier_range_over_the_middle_atoms_eV": 0.21, "barrier_definition": "The bulk's HSE06 conduction edge, lined up on the electrostatic potential at the slab's middle atoms, less the slab's r²SCAN+rVV10 Fermi level. The range is the span of those atoms' line-ups. That span is between single sites of a thin, relaxed slab, and isn't the mean's error. In 173 test designs the innermost atoms alone moved the mean by at most about 0.25 eV.", "bulk_HSE06_and_r2SCAN_edges_seconds_on_16_CPUs": 42, "crystals": ["ZnTiO₃ is indexed in R-3, with a = 5.060 Å, c = 13.821 Å, as DFT relaxed it. It started from the Materials Project's entry mp-14142, which PET-MAD relaxed first.", "CuAu is indexed in P4/mmm, with a = 2.845 Å, c = 3.533 Å, as DFT relaxed it. It started from the Crystallography Open Database's entry 9004223, which PET-MAD relaxed first."], "structure_relaxed_by_PET_MAD": {"cell_angstrom": [[-8.998, 0.0, 0.0], [-0.462, -12.552, 0.0], [0.0, 0.0, 30.147]], "elements": ["O", "O", "O", "O", "O", "O", "O", "O", "O", "Ti", "Ti", "Ti", "Zn", "Zn", "Zn", "Zn", "Zn", "Zn", "Ti", "Ti", "Ti", "O", "O", "O", "O", "O", "O", "O", "O", "O", "O", "O", "O", "O", "O", "O", "O", "O", "O", "Ti", "Ti", "Ti", "Zn", "Zn", "Zn", "Zn", "Zn", "Zn", "Ti", "Ti", "Ti", "O", "O", "O", "O", "O", "O", "O", "O", "O", "O", "O", "O", "O", "O", "O", "O", "O", "O", "Ti", "Ti", "Ti", "Zn", "Zn", "Zn", "Zn", "Zn", "Zn", "Ti", "Ti", "Ti", "O", "O", "O", "O", "O", "O", "O", "O", "O", "O", "O", "O", "O", "O", "O", "O", "O", "O", "Ti", "Ti", "Ti", "Zn", "Zn", "Zn", "Zn", "Zn", "Zn", "Ti", "Ti", "Ti", "O", "O", "O", "O", "O", "O", "O", "O", "O", "Cu", "Cu", "Cu", "Cu", "Cu", "Cu", "Cu", "Cu", "Cu", "Au", "Au", "Au", "Au", "Au", "Au", "Au", "Au", "Au", "Cu", "Cu", "Cu", "Cu", "Cu", "Cu", "Cu", "Cu", "Cu", "Au", "Au", "Au", "Au", "Au", "Au", "Au", "Au", "Au", "Cu", "Cu", "Cu", "Cu", "Cu", "Cu", "Cu", "Cu", "Cu", "Au", "Au", "Au", "Au", "Au", "Au", "Au", "Au", "Au", "Cu", "Cu", "Cu", "Cu", "Cu", "Cu", "Cu", "Cu", "Cu", "Au", "Au", "Au", "Au", "Au", "Au", "Au", "Au", "Au"], "positions_angstrom": [[-1.112, -8.775, 5.5], [-6.802, -0.407, 5.5], [-3.957, -4.591, 5.5], [-6.666, -5.399, 6.198], [-3.821, -9.583, 6.198], [-0.514, -1.215, 6.198], [-7.664, -10.43, 6.19], [-4.356, -2.062, 6.19], [-1.511, -6.246, 6.19], [-8.763, -12.381, 6.454], [-5.455, -4.013, 6.454], [-2.61, -8.197, 6.454], [-5.777, -10.2, 6.655], [-2.47, -1.832, 6.655], [-8.622, -6.016, 6.655], [-5.89, -7.007, 7.048], [-3.045, -11.19, 7.048], [-8.736, -2.823, 7.048], [-9.007, -9.374, 6.8], [-5.7, -1.007, 6.8], [-2.854, -5.19, 6.8], [-1.08, -11.068, 7.012], [-6.77, -2.7, 7.012], [-3.925, -6.884, 7.012], [-7.93, -7.768, 7.207], [-5.085, -11.952, 7.207], [-1.778, -3.585, 7.207], [-1.706, -8.584, 7.992], [-7.396, -0.216, 7.992], [-4.551, -4.4, 7.992], [-5.786, -8.891, 8.17], [-2.479, -0.523, 8.17], [-8.632, -4.707, 8.17], [-8.475, -9.738, 8.869], [-5.168, -1.37, 8.869], [-2.322, -5.554, 8.869], [-6.362, -6.394, 8.982], [-3.517, -10.578, 8.982], [-0.21, -2.211, 8.982], [-7.488, -8.191, 9.166], [-4.642, -12.375, 9.166], [-1.335, -4.007, 9.166], [-1.536, -10.256, 9.307], [-7.226, -1.888, 9.307], [-4.381, -6.072, 9.307], [-7.818, -11.495, 9.562], [-4.511, -3.128, 9.562], [-1.666, -7.312, 9.562], [-4.794, -9.401, 9.673], [-1.487, -1.034, 9.673], [-7.639, -5.218, 9.673], [-8.716, -6.983, 9.889], [-5.871, -11.167, 9.889], [-2.563, -2.799, 9.889], [-3.767, -7.856, 9.955], [-0.922, -12.04, 9.955], [-6.612, -3.672, 9.955], [-6.44, -8.621, 10.688], [-3.132, -0.254, 10.688], [-0.287, -4.438, 10.688], [-1.565, -9.024, 10.958], [-7.26, -0.652, 10.938], [-4.386, -4.839, 10.921], [-7.064, -5.63, 11.635], [-4.228, -9.815, 11.657], [-0.914, -1.443, 11.634], [-8.286, -10.671, 11.708], [-4.994, -2.319, 11.703], [-2.143, -6.52, 11.704], [-9.362, -12.45, 11.936], [-6.054, -4.075, 11.92], [-3.189, -8.277, 11.963], [-6.328, -10.361, 12.006], [-3.03, -2.038, 11.943], [-9.186, -6.193, 11.968], [-6.437, -7.412, 12.253], [-3.59, -11.601, 12.23], [-0.261, -3.216, 12.277], [-0.524, -9.512, 12.434], [-6.259, -1.153, 12.432], [-3.384, -5.322, 12.404], [-4.487, -7.101, 12.652], [-1.641, -11.246, 12.631], [-7.316, -2.906, 12.634], [-8.516, -7.941, 12.732], [-5.712, -12.126, 12.733], [-2.357, -3.792, 12.71], [-2.23, -8.716, 13.532], [-7.915, -0.368, 13.465], [-5.024, -4.593, 13.431], [-6.3, -9.139, 13.66], [-3.016, -0.742, 13.497], [-9.131, -4.962, 13.58], [-9.055, -9.905, 14.407], [-5.759, -1.556, 14.401], [-2.862, -5.771, 14.448], [-6.858, -6.621, 14.532], [-4.118, -10.768, 14.577], [-0.749, -2.419, 14.462], [-7.995, -8.315, 14.687], [-5.191, -12.505, 14.661], [-1.822, -4.157, 14.678], [-4.902, -6.442, 14.582], [-2.151, -10.535, 14.605], [-7.807, -2.151, 14.809], [-8.451, -11.694, 15.111], [-5.06, -3.319, 14.992], [-2.164, -7.481, 15.229], [-5.406, -9.562, 15.201], [-2.074, -1.162, 14.988], [-8.145, -5.328, 15.065], [-0.176, -7.127, 15.474], [-6.477, -11.486, 15.492], [-3.132, -3.052, 15.312], [-4.296, -8.088, 15.543], [-1.46, -12.256, 15.302], [-6.983, -3.915, 15.316], [-7.039, -8.97, 16.119], [-3.597, -0.563, 15.967], [-0.658, -4.575, 16.074], [-8.785, -6.738, 17.9], [-4.677, -5.205, 17.976], [-10.085, -16.352, 17.899], [-7.811, -9.414, 17.908], [-3.843, -8.042, 17.602], [-6.9, -12.17, 17.735], [-11.84, -10.857, 18.025], [-6.066, -15.031, 18.014], [-10.912, -13.647, 18.082], [-10.386, -8.8, 17.67], [-6.247, -7.242, 18.076], [-11.267, -6.025, 17.908], [-9.384, -11.518, 17.787], [-5.277, -10.145, 18.13], [-8.456, -14.244, 17.61], [-4.442, -12.926, 18.18], [-7.599, -17.121, 17.99], [-3.587, -15.711, 18.023], [-10.673, -7.345, 20.115], [-6.652, -5.925, 20.25], [-12.057, -17.13, 20.174], [-9.798, -10.102, 20.031], [-5.773, -8.728, 20.254], [-8.9, -12.949, 20.048], [-4.833, -11.516, 20.296], [-8.0, -15.65, 20.118], [-3.93, -14.326, 20.264], [-8.235, -8.044, 20.18], [-4.158, -6.676, 20.167], [-9.117, -5.246, 20.15], [-7.342, -10.839, 20.158], [-12.258, -9.379, 20.191], [-6.438, -13.574, 20.18], [-11.327, -12.198, 20.246], [-5.532, -16.397, 20.245], [-10.448, -15.051, 20.201], [-8.519, -6.594, 22.431], [-4.469, -5.199, 22.431], [-9.878, -16.356, 22.431], [-7.622, -9.383, 22.431], [-12.57, -7.988, 22.431], [-6.725, -12.172, 22.431], [-11.673, -10.777, 22.431], [-5.828, -14.961, 22.431], [-10.776, -13.567, 22.431], [-10.096, -8.686, 22.431], [-6.046, -7.291, 22.431], [-10.993, -5.896, 22.431], [-9.199, -11.475, 22.431], [-5.149, -10.08, 22.431], [-8.302, -14.264, 22.431], [-4.252, -12.869, 22.431], [-7.405, -17.053, 22.431], [-12.352, -15.659, 22.431], [-10.113, -7.142, 24.647], [-6.063, -5.748, 24.647], [-11.472, -16.905, 24.647], [-9.216, -9.932, 24.647], [-5.166, -8.537, 24.647], [-8.319, -12.721, 24.647], [-4.268, -11.326, 24.647], [-7.422, -15.51, 24.647], [-12.369, -14.115, 24.647], [-7.639, -7.84, 24.647], [-12.586, -6.445, 24.647], [-8.536, -5.05, 24.647], [-6.742, -10.629, 24.647], [-11.69, -9.234, 24.647], [-5.845, -13.418, 24.647], [-10.792, -12.024, 24.647], [-4.948, -16.207, 24.647], [-9.895, -14.813, 24.647]]}, "structure_relaxed_by_DFT": {"cell_angstrom": [[-8.998, 0.0, 0.0], [-0.462, -12.552, 0.0], [0.0, 0.0, 30.147]], "elements": ["O", "O", "O", "O", "O", "O", "O", "O", "O", "Ti", "Ti", "Ti", "Zn", "Zn", "Zn", "Zn", "Zn", "Zn", "Ti", "Ti", "Ti", "O", "O", "O", "O", "O", "O", "O", "O", "O", "O", "O", "O", "O", "O", "O", "O", "O", "O", "Ti", "Ti", "Ti", "Zn", "Zn", "Zn", "Zn", "Zn", "Zn", "Ti", "Ti", "Ti", "O", "O", "O", "O", "O", "O", "O", "O", "O", "O", "O", "O", "O", "O", "O", "O", "O", "O", "Ti", "Ti", "Ti", "Zn", "Zn", "Zn", "Zn", "Zn", "Zn", "Ti", "Ti", "Ti", "O", "O", "O", "O", "O", "O", "O", "O", "O", "O", "O", "O", "O", "O", "O", "O", "O", "O", "Ti", "Ti", "Ti", "Zn", "Zn", "Zn", "Zn", "Zn", "Zn", "Ti", "Ti", "Ti", "O", "O", "O", "O", "O", "O", "O", "O", "O", "Cu", "Cu", "Cu", "Cu", "Cu", "Cu", "Cu", "Cu", "Cu", "Au", "Au", "Au", "Au", "Au", "Au", "Au", "Au", "Au", "Cu", "Cu", "Cu", "Cu", "Cu", "Cu", "Cu", "Cu", "Cu", "Au", "Au", "Au", "Au", "Au", "Au", "Au", "Au", "Au", "Cu", "Cu", "Cu", "Cu", "Cu", "Cu", "Cu", "Cu", "Cu", "Au", "Au", "Au", "Au", "Au", "Au", "Au", "Au", "Au", "Cu", "Cu", "Cu", "Cu", "Cu", "Cu", "Cu", "Cu", "Cu", "Au", "Au", "Au", "Au", "Au", "Au", "Au", "Au", "Au"], "positions_angstrom": [[-1.112, -8.775, 5.5], [-6.802, -0.407, 5.5], [-3.957, -4.591, 5.5], [-6.666, -5.399, 6.198], [-3.821, -9.583, 6.198], [-0.514, -1.215, 6.198], [-7.664, -10.43, 6.19], [-4.356, -2.062, 6.19], [-1.511, -6.246, 6.19], [-8.763, -12.381, 6.454], [-5.455, -4.013, 6.454], [-2.61, -8.197, 6.454], [-5.777, -10.2, 6.655], [-2.47, -1.832, 6.655], [-8.622, -6.016, 6.655], [-5.89, -7.007, 7.048], [-3.045, -11.19, 7.048], [-8.736, -2.823, 7.048], [-9.007, -9.374, 6.8], [-5.7, -1.007, 6.8], [-2.854, -5.19, 6.8], [-1.08, -11.068, 7.012], [-6.77, -2.7, 7.012], [-3.925, -6.884, 7.012], [-7.93, -7.768, 7.207], [-5.085, -11.952, 7.207], [-1.778, -3.585, 7.207], [-1.706, -8.584, 7.992], [-7.396, -0.216, 7.992], [-4.551, -4.4, 7.992], [-5.786, -8.891, 8.17], [-2.479, -0.523, 8.17], [-8.632, -4.707, 8.17], [-8.475, -9.738, 8.869], [-5.168, -1.37, 8.869], [-2.322, -5.554, 8.869], [-6.362, -6.394, 8.982], [-3.517, -10.578, 8.982], [-0.21, -2.211, 8.982], [-7.488, -8.191, 9.166], [-4.642, -12.375, 9.166], [-1.335, -4.007, 9.166], [-1.536, -10.256, 9.307], [-7.226, -1.888, 9.307], [-4.381, -6.072, 9.307], [-7.818, -11.495, 9.562], [-4.511, -3.128, 9.562], [-1.666, -7.312, 9.562], [-4.794, -9.401, 9.673], [-1.487, -1.034, 9.673], [-7.639, -5.218, 9.673], [-8.716, -6.983, 9.889], [-5.871, -11.167, 9.889], [-2.563, -2.799, 9.889], [-3.767, -7.856, 9.955], [-0.922, -12.04, 9.955], [-6.612, -3.672, 9.955], [-6.44, -8.621, 10.688], [-3.132, -0.254, 10.688], [-0.287, -4.438, 10.688], [-1.568, -9.032, 10.94], [-7.254, -0.654, 10.917], [-4.382, -4.841, 10.902], [-7.06, -5.634, 11.604], [-4.227, -9.821, 11.63], [-0.914, -1.448, 11.606], [-8.29, -10.685, 11.674], [-4.992, -2.332, 11.667], [-2.137, -6.533, 11.665], [-9.358, -12.454, 11.934], [-6.042, -4.084, 11.918], [-3.182, -8.289, 11.965], [-6.334, -10.386, 11.983], [-3.036, -2.053, 11.931], [-9.186, -6.209, 11.957], [-6.427, -7.404, 12.266], [-3.566, -11.585, 12.258], [-0.247, -3.204, 12.294], [-0.54, -9.544, 12.43], [-6.265, -1.176, 12.422], [-3.372, -5.341, 12.386], [-4.468, -7.097, 12.626], [-1.622, -11.254, 12.618], [-7.298, -2.914, 12.603], [-8.542, -7.956, 12.7], [-5.713, -12.144, 12.7], [-2.358, -3.802, 12.673], [-2.22, -8.724, 13.511], [-7.901, -0.382, 13.439], [-5.005, -4.594, 13.415], [-6.317, -9.153, 13.587], [-3.017, -0.757, 13.455], [-9.134, -4.972, 13.534], [-9.039, -9.912, 14.378], [-5.728, -1.567, 14.372], [-2.834, -5.782, 14.408], [-6.846, -6.628, 14.392], [-4.098, -10.781, 14.476], [-0.72, -2.435, 14.374], [-7.982, -8.322, 14.624], [-5.17, -12.524, 14.61], [-1.801, -4.164, 14.63], [-4.891, -6.41, 14.583], [-2.139, -10.459, 14.765], [-7.801, -2.142, 14.918], [-8.474, -11.726, 15.095], [-5.044, -3.331, 15.008], [-2.159, -7.486, 15.266], [-5.401, -9.586, 15.118], [-2.046, -1.179, 14.927], [-8.12, -5.344, 15.01], [-0.099, -7.11, 15.482], [-6.462, -11.487, 15.437], [-3.1, -3.041, 15.265], [-4.345, -8.104, 15.436], [-1.464, -12.265, 15.244], [-6.97, -3.935, 15.259], [-7.016, -8.961, 16.044], [-3.553, -0.536, 15.913], [-0.648, -4.579, 16.011], [-8.806, -6.83, 17.637], [-4.699, -5.231, 17.741], [-10.068, -16.278, 17.765], [-7.836, -9.46, 17.764], [-3.864, -8.041, 17.441], [-6.911, -12.088, 17.468], [-11.888, -10.952, 17.804], [-6.079, -15.152, 17.826], [-10.934, -13.672, 17.968], [-10.448, -8.887, 17.519], [-6.257, -7.282, 17.971], [-11.27, -6.058, 17.843], [-9.406, -11.544, 17.805], [-5.279, -10.142, 18.033], [-8.427, -14.204, 17.561], [-4.516, -12.997, 18.048], [-7.643, -17.211, 17.88], [-3.59, -15.754, 17.932], [-10.737, -7.413, 20.018], [-6.711, -5.961, 20.13], [-12.115, -17.189, 20.069], [-9.865, -10.096, 19.97], [-5.846, -8.765, 20.139], [-8.976, -13.009, 20.032], [-4.915, -11.576, 20.155], [-8.061, -15.708, 19.984], [-4.001, -14.35, 20.14], [-8.292, -8.062, 19.985], [-4.216, -6.713, 19.996], [-9.178, -5.306, 19.937], [-7.406, -10.885, 19.98], [-12.331, -9.429, 20.032], [-6.507, -13.627, 19.978], [-11.391, -12.208, 20.083], [-5.574, -16.437, 20.077], [-10.519, -15.106, 20.064], [-8.497, -6.6, 22.265], [-4.447, -5.206, 22.265], [-9.856, -16.363, 22.265], [-7.6, -9.39, 22.265], [-12.548, -7.995, 22.265], [-6.703, -12.179, 22.265], [-11.65, -10.784, 22.265], [-5.806, -14.968, 22.265], [-10.753, -13.574, 22.265], [-10.074, -8.692, 22.265], [-6.024, -7.298, 22.265], [-10.971, -5.903, 22.265], [-9.177, -11.482, 22.265], [-5.126, -10.087, 22.265], [-8.28, -14.271, 22.265], [-4.23, -12.876, 22.265], [-7.383, -17.06, 22.265], [-12.33, -15.665, 22.265], [-10.091, -7.149, 24.481], [-6.04, -5.754, 24.481], [-11.45, -16.911, 24.481], [-9.194, -9.938, 24.481], [-5.144, -8.544, 24.481], [-8.297, -12.728, 24.481], [-4.246, -11.333, 24.481], [-7.4, -15.517, 24.481], [-12.347, -14.122, 24.481], [-7.617, -7.846, 24.481], [-12.564, -6.452, 24.481], [-8.514, -5.057, 24.481], [-6.72, -10.636, 24.481], [-11.667, -9.241, 24.481], [-5.823, -13.425, 24.481], [-10.77, -12.03, 24.481], [-4.926, -16.214, 24.481], [-9.873, -14.82, 24.481]]}, "run_times": ["search of a film's placings with PET-MAD (192 atoms): 108 s on 16 vCPUs (Intel Xeon).", "r²SCAN+rVV10 relaxation of a slab, 5 runs (72 to 192 atoms): 133 to 2,722 s each on 16 vCPUs (AMD EPYC, Intel Xeon).", "r²SCAN+rVV10 levels of a slab (192 atoms): 264 s on 16 vCPUs (AMD EPYC)."]}